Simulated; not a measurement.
{"formula": "Sr5Si2N6", "space_group": "C2/m", "property": "refractive index and optical absorption", "method": {"name": "r²SCAN by independent particles, moved to HSE06's gap, without excitons, local fields, phonons or spin–orbit coupling", "program": "dft", "known_error": "In our tests on 54 crystals with direct gaps over 1.2 eV, it missed the refractive index measured below the gap by 3% on average, while Abbe numbers were about a quarter too high, and absorption near the edge was often only half the measured."}, "notes": ["The onsets share the error of HSE06's gap. In our tests on 150 semiconductors to which it gave 1 to 4 eV, HSE06 missed the measured gap by 0.3 eV on average, and was up to about 1 eV too narrow in ionic ones.", "The remaining notes are on the crystal's structure and ground state.", "The gap in r²SCAN is typically 20 to 30% too narrow, by our tests."], "values": {"refractive_index_at_long_wavelengths": 2.16, "electronic_permittivity": 4.65, "refractive_index_at_589_nm": 2.25, "refractive_index_at_589_nm_by_polarisation": {"at 24° from c": 2.2, "at 35° from a": 2.26, "along b": 2.28}, "birefringence_at_long_wavelengths": 0.049, "birefringence_at_589_nm": 0.082, "abbe_number": 16, "onset_of_direct_absorption_at_1_per_μm_eV": 3.18, "onset_above_band_gap_eV": 0.18, "onset_of_direct_absorption_at_10_per_μm_eV": 4.0, "direct_absorption_at_589_nm_per_μm": 0, "efficiency_of_an_ideal_solar_cell_0.5_μm_thick_by_direct_absorption_percent": 2.8}, "structure": {"cell": {"a": 6.623, "b": 10.349, "c": 12.771, "beta": 100.88}, "sites": [["Sr", "4g", 0, 0.1879, 0], ["Sr", "4h", 0, 0.2352, 0.5], ["Sr", "4i", 0.0945, 0, 0.7029], ["Sr", "8j", 0.0589, 0.3274, 0.7639], ["Si", "4i", 0.3334, 0, 0.4306], ["Si", "4i", 0.3533, 0, 0.9263], ["N", "4i", 0.3671, 0, 0.0677], ["N", "4i", 0.3932, 0, 0.5767], ["N", "8j", 0.2103, 0.1394, 0.3736], ["N", "8j", 0.247, 0.1417, 0.8648]], "relaxed_in": "r²SCAN", "starting_structure": "a guess, made by putting other elements into another crystal's structure, and relaxing or resizing it with learned potentials"}, "ground_state": {"method": "r²SCAN", "program": "dft", "energy_above_hull_meV_per_atom": 21, "magnetic_order": "none"}, "notes_on_the_results": {"notes": ["Every transition is moved up by 0.68 eV, which makes the least direct gap 3.10 eV, as in HSE06. The band gap in HSE06 is 3.00 eV, and without phonons nothing is absorbed between the two.", "The transition across r²SCAN's least direct gap, at Γ, is forbidden or nearly so: its Kane energy 2|p|²/m is under 0.01 eV. The first transition at that point whose mean Kane energy is 1 eV or more lies 0.72 eV higher.", "Some polarisation reaches 1 per μm at 3.16 eV, and at 3.87 eV all of them do, a spread of 0.71 eV. The first polarisation lies along b and the last at 29° from c, 90° apart.", "Up to 10 eV, the mean ε₂, smoothed by 0.1 eV, has peaks of 4.9 at 6.1 eV and 4.8 at 7.8 eV.", "Sunlight (AM1.5G) offers 1.9 mA/cm² above the band gap of 3.00 eV, of which a film 500 nm thick on a mirror, with no reflection at its front, absorbs 1.1 by direct transitions. With only the radiative loss of a perfect absorber with that gap, a film's efficiency would be 2.8%.", "The remaining notes are on the crystal's structure and ground state.", "The crystal lies 21 meV per atom above another structure of this formula, one from the Materials Project in space group C2/c."]}, "run_times": {"this_property": ["HSE06 single point with band energies (26 atoms, 30 k-points, bands at 8 k-points): 33 s on 16 vCPUs (AMD EPYC).", "r²SCAN single point with independent-particle optics (26 atoms, 45 k-points, 226 bands, k·p interpolation between the k-points): 2.3 min on 4 vCPUs (AMD EPYC).", "r²SCAN single point with independent-particle optics (26 atoms, 45 k-points, 1 k-point for the optics, 89 empty bands): 16 s on 16 vCPUs (AMD EPYC).", "Together these used 22 vCPU-minutes."]}}